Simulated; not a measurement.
{"formula": "Ta2Pd3Se8", "space_group": "Pbam", "property": "point defect", "of": {"defect": "interstitial H"}, "method": {"name": "DD-RSH-CAM supercell at one k-point, with the atoms held where r²SCAN left them after a search in PBEsol, and corrected for its size", "program": "VASP 6.6.1, with our DFT code for the band gap and the permittivities, and pydefect 0.10.1 for the correction"}, "notes": ["Charges from +1 to −1 were calculated, in a supercell of 78 atoms whose images lie 10.7 Å apart. There, at one mean-value k-point, away from Γ, VASP relaxed 13 defect structures with PBEsol, and then, with r²SCAN, the best at each charge that the defect held. A relaxation stops, often at its first step in the second functional, once it is predicted to gain under 4 meV more in the first or 8 meV in the second, and that gain is counted. One that runs out of steps may have up to 50 meV left. The size correction (after Kumagai and Oba) uses a static permittivity of 11.5 to 17.7 by axis.", "This method has missed carriers that trap themselves on low-spin Co in its oxides, so it may miss one on Pd here, and a level near a band edge may in truth be deeper.", "Only its likeliest places were calculated, so a lower one may have been missed. Only the nearest neighbours are listed, so longer bonds may be left out."], "caution": "Some of these results are doubtful; see the notes after them.", "structure": {"cell": {"a": 11.053, "b": 15.456, "c": 3.583}, "sites": [["Pd", "2a", 0, 0, 0], ["Pd", "4g", 0.1406, 0.2782, 0], ["Ta", "4h", 0.2007, 0.8769, 0.5], ["Se", "4g", 0.0322, 0.8434, 0], ["Se", "4g", 0.2223, 0.9996, 0], ["Se", "4h", 0.0679, 0.3759, 0.5], ["Se", "4h", 0.2334, 0.7134, 0.5]], "relaxed_in": "r²SCAN", "starting_structure": "a calculated one from the Materials Project"}, "values": {"host_band_gap_eV": 1.25, "stable_charges": [1, 0, -1], "transition_levels": [{"charges": "+1/0", "above_valence_band_eV": 0.92, "below_conduction_band_eV": 0.33}, {"charges": "0/-1", "above_valence_band_eV": 1.01, "below_conduction_band_eV": 0.24}]}, "ground_state": {"method": "r²SCAN", "program": "our DFT code", "energy_above_hull_meV_per_atom": 0, "magnetic_order": "none"}, "notes_on_the_results": {"notes": ["VASP then ran DD-RSH-CAM on three of the defect's structures and on the perfect cell, with the atoms held. Those are the states that were stable in r²SCAN or might become so, and the hybrid hasn't tested any other charge. The valence-band top is the perfect cell's highest level, moved by r²SCAN's step from its k-point to the true top, and the gap of 1.3 eV is DD-RSH-CAM's by our DFT code. These values leave out spin–orbit coupling, which narrows the ground state's gap by 0.02 eV. DD-RSH-CAM's share of exact exchange falls from 100% at short range to 8% at long range, which is the inverse of the crystal's electronic permittivity, and is half way between at 0.4 Å. Where a band edge is made of d levels whose shell isn't full, DD-RSH-CAM's gap can be far too wide: by 1 to 3 eV in the monoxides from MnO to NiO (Liu et al., 2020, J. Phys.: Condens. Matter 32, 015502). In our tests it is 0.7 eV too wide in TiO₂, whose shell is empty, and in LiCoO₂, whose cobalt has no moment, it is 6.5 eV where HSE06 gives 4.2.", "As the Fermi level rises through the gap, the defect's charge goes from +1 to 0, then −1. (+1/0) lies 0.92 eV above the valence-band top and 0.33 eV below the conduction-band bottom. (0/−1) lies 1.01 eV above the valence-band top and 0.24 eV below the conduction-band bottom.", "Counting from the valence-band top, the study from r²SCAN's energies, in HSE06's gap of 1.2 eV, has (+1/−1) at 1.08 eV. That puts (+1/−1) 0.15 eV below HSE06's conduction-band bottom. Not all of that study's levels are settled.", "At a charge of +1, it has 2 Pd at 1.70 Å. At a charge of 0, with one unpaired electron and 67% of the atoms' spin on two Pd, four Ta and one H, it has 2 Pd at 1.74 Å. At a charge of −1, it has 2 Pd at 1.89 Å and 1 Ta at 2.00 Å.", "The charge 0 is stable by only 0.04 eV, which is within this method's error, so it may not be stable at all.", "The remaining notes are on the crystal's structure and ground state.", "At its size, the gap in r²SCAN is typically 20 to 40% too narrow, by our tests, and can be under half the real one."], "on_the_method": {"known_error": "This sort of defect wasn't checked systematically, but donors' levels deeper than 0.1 eV were 0.4 eV from measured ones on average, and anion vacancies' 0.2 eV."}}, "run_times": {"this_property": ["Our DFT code, r²SCAN DFPT permittivity and Born charges with their ground state (26 atoms, 40 k-points, 144-point k-mesh for the density and further k-points of its own for the field's response): 3.8 min on 16 vCPUs (AMD EPYC).", "Our DFT code, RPA@r²SCAN dielectric matrix at one q-point with its ground state (26 atoms, 3 k-points, 2,554 empty bands, 100 eV screening cutoff): 2.5 min on 16 vCPUs (AMD EPYC).", "Our DFT code, DD-RSH-CAM single point, 2 runs (26 atoms, 24 k-points): 5.9 to 7.0 min each on 32 vCPUs (AMD EPYC).", "Our DFT code, DD-RSH-CAM's screened stand-in single point with band energies (26 atoms, 24 k-points, bands at 5 k-points): 10 min on 32 vCPUs (AMD EPYC).", "Our DFT code, r²SCAN single point (26 atoms, 20 k-points): 28 s on 4 vCPUs (AMD EPYC).", "Our DFT code, HSE06 single point with band energies (26 atoms, 24 k-points, bands at 5 k-points): 6.0 min on 32 vCPUs (AMD EPYC).", "Our DFT code, HSE06 single point (26 atoms, 24 k-points): 4.1 min on 32 vCPUs (AMD EPYC).", "Our DFT code, r²SCAN single point with band energies (26 atoms, 32 k-points, bands at 4 k-points): 44 s on 4 vCPUs (AMD EPYC).", "Our DFT code, r²SCAN DFPT Γ-point phonons, permittivity and Born charges with their ground state (26 atoms, 40 k-points, 144-point k-mesh for the density and further k-points of its own for the field's response): 18 s on one H100 GPU.", "pydefect, finite-size charge corrections, 16 runs: 2 to 6 s each on 4 vCPUs (Intel Xeon), summing to 39 s.", "Its runs, timed or not, include those on the perfect crystal, and the semilocal search for the defect's structures."]}}